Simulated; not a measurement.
{"formula": "Si", "space_group": "Fd-3m", "property": "a dopant's or impurity's charge states, levels and formation energy", "of": {"defect": "interstitial Ni"}, "series": ["Guests between the atoms in Si (Fd-3m)", "Ni between the atoms in different crystals"], "results": {"r²SCAN": {"method": {"name": "r²SCAN supercell at one k-point, searched from several starting structures in PBEsol, corrected for its size, and set against HSE06's band edges, with the energies of the states that are stable or nearly so from a larger supercell of 128 atoms at four k-points", "program": "VASP 6.6.1 for the supercells and the alignment of the band edges, and our DFT code for the host's permittivities, gap in HSE06 and competing phases, with our own scripts for the search, the relaxations and the size correction", "known_error": "As it's run here, against 10 measured levels of interstitials (all in Si or Ge), this method was 0.08 eV off on average, or 7% of the gap (18% at worst), where guessing mid-gap is 27% off. Any that it didn't find in the gap (2) count as at its edge. That passed our mark. The tests of the method as it's run here weren't blind: the calculation, and our rules for which values count, were refined after results on those cases had been seen, though nothing was fitted to them. Formation energies were checked only for 8 interstitial 3d metals in Si, and were 0.43 eV (16%) from measured ones on average, and mostly too low.", "formation_energies": "They are VASP's, all raised by 0.01 eV, which is our DFT code's difference from it on single points at a charge of 0, each with its own elements. That is because VASP's PAW files here are lighter."}, "values": {"host_band_gap_in_HSE06_eV": 1.14, "stable_charges": [0], "further_charges_may_be_stable": true, "transition_levels": [], "formation_energy_with_fermi_level_at_valence_band_top_eV": {"+3": 2.8, "+2": 2.08, "+1": 1.87, "0": 1.81, "-1": 3.34}, "formation_energy_with_fermi_level_in_mid_gap_eV": 1.81, "growth_for_these_energies": {"favours_the_defect": "most", "chemical_potentials_from_elements_at_0_K_eV": {"Ni": -1.05}, "in_equilibrium_with": ["solid NiSi₂ from the Materials Project"]}}, "bader_charges": {"method": "Bader's partition of r²SCAN's density in our DFT code, on VASP's structures and spins, in units of e. They are usually much smaller than formal charges.", "doubt": "For this defect, or for many in silicon, our DFT code warned of the partition, or left some electrons in basins without a nucleus. So all these charges may be far off.", "by_the_cell's_charge": {"0": {"guest": -0.22, "nearest_neighbours": [{"element": "Si", "count": 6, "mean_charge": -0.03, "in_the_perfect_crystal": 0.0}]}}}, "second_code": {"method": "Our DFT code repeated the stable states in r²SCAN as single points on VASP's structures and spins, with its own PAW files and its own energies of the elements. It then searched each for a lower electronic state, with the spin free and the atoms held. The structures, the band edges, any change in a larger supercell and any hydrogen-like estimate are taken from the first calculation, so those aren't checked.", "formation_energy_from_the_elements_in_mid_gap": {"VASP_eV": 0.74, "dft_eV": 0.76, "difference_as_percent": 2.0}, "search_by_charge": {"0": "It found no state more than 0.05 eV lower."}}}, "HSE06": {"method": {"name": "HSE06 supercell at one k-point, with the atoms relaxed from where r²SCAN left them after a search in PBEsol, and corrected for its size, with r²SCAN's changes of energy in a larger supercell of 128 atoms at four k-points", "program": "Our DFT code, after the semilocal runs in VASP 6.6.1, with our own scripts for the search, the relaxations and the size correction", "known_error": "As it's run here, against 9 measured levels of interstitials (all in Si or Ge), this method was 0.13 eV off on average, or 12% of the gap (28% at worst), where guessing mid-gap is 26% off. Any that it didn't find in the gap (2) count as at its edge. That missed our pass mark, since it lacked over a fifth of the levels. It gave no value for 1 more. The tests of the method as it's run here weren't blind: the calculation, and our rules for which values count, were refined after results on those cases had been seen, though nothing was fitted to them."}, "values": {"host_band_gap_eV": 1.14, "stable_charges": [0], "further_charges_may_be_stable": true, "transition_levels": []}}, "DD-RSH-CAM": {"method": {"name": "DD-RSH-CAM supercell at one k-point, with the atoms relaxed from where r²SCAN left them after a search in PBEsol, and corrected for its size, with r²SCAN's changes of energy in a larger supercell of 128 atoms at four k-points", "program": "Our DFT code, after the semilocal runs in VASP 6.6.1, with our own scripts for the search, the relaxations and the size correction", "known_error": "As it's run here, against 9 measured levels of interstitials (all in Si or Ge), this method was 0.23 eV off on average, or 20% of the gap (54% at worst), and mostly too high, where guessing mid-gap is 26% off. Any that it didn't find in the gap (2) count as at its edge. That missed our pass mark, since it lacked over a fifth of the levels. It gave no value for 1 more. The tests of the method as it's run here weren't blind: the calculation, and our rules for which values count, were refined after results on those cases had been seen, though nothing was fitted to them."}, "values": {"host_band_gap_eV": 1.09, "stable_charges": [1, 0], "transition_levels": [{"charges": "+1/0", "above_valence_band_eV": 0.97, "below_conduction_band_eV": 0.12}]}}}, "agreement": "The functionals r²SCAN, HSE06 and DD-RSH-CAM disagree on whether this defect can turn positive (a donor level): in r²SCAN and HSE06 it is stable at a charge of 0; in DD-RSH-CAM at +1 and 0. A level counts here however deep it is, and needn't dope the crystal. In HSE06 a state at a disputed charge isn't counted, so that difference may not be real. Further charges may be stable in r²SCAN and HSE06. No level has a value in two of them. These results aren't independent: the hybrids start from r²SCAN's structures and spins, or from each other's, and try no other charge, and r²SCAN takes HSE06's band edges.", "formation_energy_from_the_elements_in_mid_gap": {"about": "The guest comes from its element at 0 K, and any atom that it replaces returns to its own, so no compound limits their chemical potentials. The Fermi level is in the middle of HSE06's gap, and each method has its own lowest charge there. The elements have r²SCAN's structures and magnetic orders in each method, but for weak moments and moves worth under 0.05 eV, and any change that r²SCAN found in a larger supercell is added in each. Unless it's noted otherwise, the r²SCAN and rev-vdW-DF2 values are VASP's, shifted by our DFT code's difference from it on single points in r²SCAN. The HSE06 value comes from the same code and supercells as its levels, with no dispersion forces. The rev-vdW-DF2 value comes from single points in VASP on r²SCAN's structures and spins, at each charge within 0.5 eV of the lowest in r²SCAN. HSE06's and rev-vdW-DF2's formation energies haven't been checked against measurements. HSE06's value rests on elemental Ni, and a hybrid is poorly suited to a magnetic metal.", "r²SCAN": {"program": "VASP, shifted towards our DFT code", "charge": 0, "energy_eV": 0.76}, "HSE06": {"program": "our DFT code", "charge": 0, "energy_eV": 0.63, "by_charge_with_fermi_level_at_valence_band_top_eV": {"0": 0.63}}, "rev-vdW-DF2": {"program": "VASP, shifted towards our DFT code", "charge": 0, "energy_eV": 0.75}, "agreement": {"on_the_sign": "they agree", "spread_eV": 0.13, "spread_as_percent_of_the_mean_size": 18}}, "explaining_quantities": {"about": "These are for the first supercell, and the charges that came out stable, except those whose energy is only an estimate. Each functional relaxes from the last one's structure, and stops once it's predicted to gain under 8 meV more (16 in r²SCAN, after its first step), so distances may be a few hundredths of an Å off its own minimum, or still the last one's. One k-point can split bonds that should be equal, by as much as 6% for a soft centre in a narrow gap, and so a splitting of that size doesn't show a real distortion. A guest's move off its site may be false too. Orbitals are Kohn–Sham ones at the supercell's one k-point, which misses the band edges, and count from that functional's own valence-band top with no correction for the cell's charge, so they aren't transition levels. The nearest atoms needn't all be bonded.", "host_band_edges_on_r²SCAN's_structure_with_the_mean_potentials_aligned": {"r²SCAN": {"valence_band_top_eV": 0.0, "conduction_band_bottom_eV": 0.79}, "HSE06": {"valence_band_top_eV": -0.26, "conduction_band_bottom_eV": 0.88}}, "host_static_permittivity_in_r²SCAN_principal_values": [11.7, 11.7, 11.7], "r²SCAN": {"moments_and_shares": "within VASP's atomic spheres", "by_charge": {"0": {"no_atom_moved_in_this_functional": true, "nearest_atoms_Å": {"Si": [2.29, 2.29, 2.31, 2.38, 2.38, 2.4]}, "largest_move_of_a_host_atom_Å": 0.09, "the_cell's_moment_μB": 0, "highest_filled_orbital": {"eV": -0.08, "percent_on_the_guest": 18}, "lowest_empty_orbital": {"eV": 1.09, "percent_on_the_guest": 18}}}}, "HSE06": {"moments_and_shares": "Hirshfeld's and Voronoi's, in our DFT code", "by_charge": {"+1": {"is_settled": false, "nearest_atoms_Å": {"Si": [2.3, 2.31, 2.33, 2.33, 2.33, 2.33]}, "largest_move_of_a_host_atom_Å": 0.08, "the_cell's_moment_μB": 1, "moment_on_the_guest_μB": 0.42, "highest_filled_orbital": {"eV": -0.12, "percent_on_the_guest": 4}, "lowest_empty_orbital": {"eV": 0.74, "percent_on_the_guest": 25}}, "0": {"nearest_atoms_Å": {"Si": [2.29, 2.29, 2.3, 2.38, 2.38, 2.4]}, "largest_move_of_a_host_atom_Å": 0.08, "the_cell's_moment_μB": 0, "highest_filled_orbital": {"eV": -0.16, "percent_on_the_guest": 7}, "lowest_empty_orbital": {"eV": 1.49, "percent_on_the_guest": 5}}}}, "DD-RSH-CAM": {"moments_and_shares": "Hirshfeld's and Voronoi's, in our DFT code", "by_charge": {"+1": {"nearest_atoms_Å": {"Si": [2.32, 2.33, 2.37, 2.37, 2.38, 2.38]}, "largest_move_of_a_host_atom_Å": 0.12, "the_cell's_moment_μB": 1, "moment_on_the_guest_μB": 0.86, "highest_filled_orbital": {"eV": -0.2, "percent_on_the_guest": 1}, "lowest_empty_orbital": {"eV": 1.4, "percent_on_the_guest": 5}}, "0": {"nearest_atoms_Å": {"Si": [2.29, 2.29, 2.3, 2.38, 2.38, 2.4]}, "largest_move_of_a_host_atom_Å": 0.08, "the_cell's_moment_μB": 0, "highest_filled_orbital": {"eV": -0.16, "percent_on_the_guest": 5}, "lowest_empty_orbital": {"eV": 1.44, "percent_on_the_guest": 4}}}}}, "structure": {"host": {"relaxed_in": "r²SCAN", "relaxed_by": "our DFT code", "origin_choice": 2, "cell": {"a": 5.444}, "sites": [["Si", "8a", 0.125, 0.125, 0.125]], "starting_structure": "a measured one from the Crystallography Open Database"}, "defect_in_r²SCAN": {"supercell_vectors_Å": [[8.167, -8.167, 0.0], [8.167, 0.0, 8.167], [0.0, -8.167, 8.167]], "the_16_nearest_atoms_from_the_guest_by_charge_Å": {"0": [["Si", -0.99, 0.94, 1.84], ["Si", 1.85, 0.97, -0.95], ["Si", -0.97, -1.87, -0.96], ["Si", 0.41, 2.3, 0.41], ["Si", 0.42, -0.42, -2.31], ["Si", -2.32, -0.45, 0.4], ["Si", 1.73, -1.75, 1.75], ["Si", 3.16, -0.42, 0.41], ["Si", 0.39, -0.42, 3.16], ["Si", 0.4, -3.18, 0.41], ["Si", -0.94, 0.92, -3.65], ["Si", -0.95, 3.65, -0.94], ["Si", -3.67, 0.92, -0.94], ["Si", -2.3, 2.28, -2.29], ["Si", 1.78, 3.64, 1.79], ["Si", 1.78, -1.8, -3.64]]}}}, "notes": {"on all the methods": ["Charges from +4 to −2 were calculated, in a supercell of 54 atoms whose images lie 11.5 Å apart. There, at one mean-value k-point, away from Γ, VASP relaxed 79 defect structures with PBEsol, and then, with r²SCAN, the best at each charge that the defect held. A relaxation stops, often at its first step in the second functional, once it is predicted to gain under 4 meV more in the first or 8 meV in the second (16 after its first step), and that gain is counted. One that runs out of steps may have up to 50 meV left. The size correction (after Kumagai and Oba) uses a static permittivity of 11.7. Of the structures in PBEsol, 40 began from random places, at charges of +2, +1, 0 and −1, and one of these came to no usable end. Where PBEsol left other forms near the best there, the lowest few were relaxed in r²SCAN too. Last, six in PBEsol began from the best structure of a nearby charge. That stage, with its finds carried to nearby charges, lowered the first supercell's own state by 0.18 eV at 0, 0.17 eV at −1 and 0.14 eV at −2. Since the first supercell's size can decide between close structures, two more of them, at a charge of 0, were relaxed in r²SCAN in a larger one too. No clearly lower state came of that.", "Only its likeliest places and some random ones were calculated, so a lower one may have been missed.", "A guest that takes a host atom's site, and leaves that atom between the others, can count as this defect too, but the search often misses such forms. The values aren't compared with those of the two as separate defects, which may cost less.", "Only the nearest neighbours are listed, so longer bonds may be left out.", "Every value leaves out spin–orbit coupling, which in r²SCAN narrows the host's gap by 0.02 eV (2%).", "The host was relaxed with its symmetry kept. On a coarser k-mesh that both codes took, VASP's gap with the supercell's PAW files differs from our DFT code's in HSE06 by +0.010 eV (+0.9%), and in DD-RSH-CAM by +0.034 eV (+3.1%).", "DD-RSH-CAM's share of exact exchange comes from the electronic permittivity in r²SCAN, and wasn't made self-consistent. Fitted to the screening in the random-phase approximation on r²SCAN's bands, its inverse range is 1.23 Å⁻¹.", "The search can still miss a lower structure. In 91 settled defects of a random sample, twelve further random starting structures at each charge that they held lowered the least energy at some Fermi level by over 0.1 eV in 11, in r²SCAN's first supercell. The median of those falls was 0.4 eV (17% of the gap), and the largest 1.9 eV. Counting unstable charges too, 27 of 424 states fell by over 0.1 eV. This record's values include no such further random structures.", "At a charge of 0, −1 and −2, the stage with random starts replaced the search's earlier state, for a gain of under 0.5 eV. That earlier state may not have gone on to any larger supercell or hybrid, where it could be the lower. ", "To scale any error here, 0.1 eV is 8.8% of this crystal's gap in HSE06. The tests and other runs of ours that the methods' notes cite mostly used earlier builds of the programs."], "on r²SCAN": ["Aligned by the mean electrostatic potential, HSE06's valence-band top lies 0.26 eV below r²SCAN's, and its conduction-band bottom 0.09 eV above r²SCAN's, whose gap is 0.79 eV with the supercell's settings. Unless it is said below, a deep level stays put while those edges move, so its depth changes by that edge's shift.", "With r²SCAN, VASP also relaxed the states that are stable or nearly so in a larger supercell, of 128 atoms whose images lie 15.4 Å apart, and corrected them likewise. That changed their energies by +0.02 eV at +2, +0.04 eV at +1 and +0.07 eV at 0. In that cell they and the perfect crystal were last relaxed with four k-points in place of one, which by itself changed their energies by up to 0.03 eV, except that a state with a trapped or a widely spread carrier kept one, and takes that change from a state without it. The results include those changes, while the structures are the first cell's. Any other charge takes the change of the nearest one that was repeated. Counting from the valence-band top, the first cell alone gave no level in the gap.", "The defect is neutral at every Fermi level, with no level in the gap. No positive state was found to be stable in the gap (though the crossing (+1/0) lies only 0.06 eV inside the valence band). No negative state was found to be stable in the gap (though the crossing (0/−1) lies only 0.39 eV inside the conduction band).", "At a charge of 0, it has 6 Si at 2.29 to 2.40 Å.", "From its element at 0 K, whatever else that would form, it costs 1.05 eV less.", "Where Ni has a partly filled d or f shell, its levels are less sure, since r²SCAN misplaces such a shell. At a charge of +1 the defect misses being stable only because an empty level with a wide orbital is taken to move with the valence-band top. If that level is really the defect's own, the defect may turn positive in the gap after all.", "These numbers aren't settled, and are only for information. With the Fermi level at the valence-band top, the formation energy came out at 4.40 eV at a charge of +4.", "With the Fermi level at the valence-band top, the formation energy is 5.17 eV at a charge of −2. By these runs that charge is never stable, and in a larger cell the defect may not keep it.", "At a charge of +3, +2, +1 and −1, where it isn't stable, the last carriers may be the band's own, which only so small a cell holds near the defect.", "The chemical potentials rest on energies at 0 K in r²SCAN, by our DFT code, of the elements, the host and any competing phases, each relaxed within its symmetry and searched for lower magnetic states in small cells. Those phases were picked from lists of known and predicted crystals by earlier calculations and learned potentials' estimates, so one may have been missed. Unmeasured cells that seem to be only the host with a little of the guest weren't counted."], "on HSE06": ["Our DFT code then relaxed the perfect cell and seven of the defect's structures in HSE06, on the same lattice. The perfect cell's atoms hardly moved. The valence-band top is the perfect cell's highest level, moved by HSE06's step from its k-point to the true top, and the gap of 1.1 eV is HSE06's by our DFT code.", "A charge of +1 isn't counted, since its last carriers may belong to the host, and stay near the defect only in so small a cell. But it may be a real state of the defect.", "At each structure's end our DFT code searched for a lower electronic state, with the net spin free. The atoms were held in that search, so it can miss a state that is lower only once they have moved. For the states that count it found none more than 0.03 eV lower.", "With r²SCAN, VASP also relaxed the states that are stable or nearly so in a larger supercell, of 128 atoms whose images lie 15.4 Å apart, and corrected them likewise. That changed their energies by +0.02 eV at +2, +0.04 eV at +1 and +0.07 eV at 0. In that cell they and the perfect crystal were last relaxed with four k-points in place of one, which by itself changed their energies by up to 0.03 eV, except that a state with a trapped or a widely spread carrier kept one, and takes that change from a state without it. HSE06 wasn't run in that cell, and its energies at those charges are given the same changes. Any other charge takes the change of the nearest one that was repeated.", "As the Fermi level rises through the gap, the defect's charge seems to go from +1 to 0. (+1/0) isn't settled, and came out 0.11 eV above the valence-band top and 1.03 eV below the conduction-band bottom. No negative state was found to be stable in the gap (though the crossing (0/−1) lies only 0.33 eV inside the conduction band).", "Counting from the valence-band top, the study from r²SCAN's energies, in the same gap, has no level in the gap.", "At a charge of +1, with one unpaired electron and 42% of the atoms' spin on one Ni, it has 6 Si at 2.30 to 2.33 Å. At a charge of 0, it has 6 Si at 2.29 to 2.40 Å.", "The defect's own relaxation in HSE06 gained 0.01 eV at +4, 0.02 eV at +3, 0.02 eV at +2, 0.02 eV at +1, 0.01 eV at 0, 0.01 eV at −1 and 0.04 eV at −2.", "Where Ni has a partly filled d or f shell, its levels are less sure, since its starting structures and spins come from semilocal functionals, and a hybrid too can misplace such a shell."], "on DD-RSH-CAM": ["Our DFT code then relaxed the perfect cell and seven of the defect's structures in DD-RSH-CAM, on the same lattice. The perfect cell's atoms hardly moved. The valence-band top is the perfect cell's highest level, moved by DD-RSH-CAM's step from its k-point to the true top, and the gap of 1.1 eV is DD-RSH-CAM's by our DFT code. DD-RSH-CAM's share of exact exchange falls from 100% at short range to 8% at long range, which is the inverse of the crystal's electronic permittivity, and is half way between at 0.4 Å.", "At each structure's end our DFT code searched for a lower electronic state, with the net spin free. The atoms were held in that search, so it can miss a state that is lower only once they have moved. At a charge of +4 it found a state 1.07 eV lower, with a net moment of 2.0 μB, which isn't counted, since a carrier is in a band or a wide orbital there, which gains too much by exchange with itself in so small a cell. At a charge of +2 the state that counts is that search's, with two unpaired electrons, and lies 0.83 eV below the state with no net spin from which the search began, which is part of its gain on relaxing.", "With r²SCAN, VASP also relaxed the states that are stable or nearly so in a larger supercell, of 128 atoms whose images lie 15.4 Å apart, and corrected them likewise. That changed their energies by +0.02 eV at +2, +0.04 eV at +1 and +0.07 eV at 0. In that cell they and the perfect crystal were last relaxed with four k-points in place of one, which by itself changed their energies by up to 0.03 eV, except that a state with a trapped or a widely spread carrier kept one, and takes that change from a state without it. DD-RSH-CAM wasn't run in that cell, and its energies at those charges are given the same changes. Any other charge takes the change of the nearest one that was repeated.", "As the Fermi level rises through the gap, the defect's charge goes from +1 to 0. (+1/0) lies 0.97 eV above the valence-band top and 0.12 eV below the conduction-band bottom. No negative state was found to be stable in the gap (though the crossing (0/−1) lies only 0.25 eV inside the conduction band).", "Counting from the valence-band top, the study from r²SCAN's energies, in HSE06's gap of 1.1 eV, has no level in the gap.", "At a charge of +1, with one unpaired electron and 84% of the atoms' spin on one Ni, it has 6 Si at 2.32 to 2.38 Å. At a charge of 0, it has 6 Si at 2.29 to 2.40 Å.", "In DD-RSH-CAM some of the charge is in a band at a charge of +3 and −2, so those are left out.", "The defect's own relaxation in DD-RSH-CAM gained 0.07 eV at +4, 0.85 eV at +2, 0.12 eV at +1, 0.02 eV at 0 and 0.06 eV at −1.", "Where Ni has a partly filled d or f shell, its levels are less sure, since its starting structures and spins come from semilocal functionals, and a hybrid too can misplace such a shell."]}, "run_times": ["HSE06 single point, with a search for lower states, in our DFT code (54 atoms): 12 s on one H100.", "HSE06 relaxation, with a search for lower states, in our DFT code, 2 runs (54 to 55 atoms): 10 to 17 s each on one H100.", "HSE06 band edges of the host in our DFT code (2 atoms): 4 s on 16 vCPUs (AMD EPYC).", "HSE06 relaxation, with a search for lower states, in our DFT code, 4 runs (55 atoms): 170 to 209 s each on 8 vCPUs (AMD EPYC).", "HSE06 relaxation, with a search for lower states, in our DFT code, 2 runs (55 atoms): 14 to 19 s each on one H200.", "DD-RSH-CAM single point, with a search for lower states, in our DFT code (54 atoms): 22 s on one H200.", "DD-RSH-CAM relaxation, with a search for lower states, in our DFT code, 2 runs (54 to 55 atoms): 13 to 32 s each on one H100.", "DD-RSH-CAM band edges of the host in our DFT code (2 atoms): 6 s on 16 vCPUs (AMD EPYC).", "DD-RSH-CAM relaxation, with a search for lower states, in our DFT code, 4 runs (55 atoms): 974 to 1,543 s each on 8 vCPUs (AMD EPYC).", "DD-RSH-CAM relaxation, with a search for lower states, in our DFT code, 2 runs (55 atoms): 29 s each on one H200.", "HSE06 single point of a reference in our DFT code (1 atoms): 94 s on 8 vCPUs (AMD EPYC).", "r²SCAN single point, with a search for lower states, in our DFT code, 2 runs (54 to 55 atoms): 35 to 48 s each on 8 vCPUs (AMD EPYC).", "r²SCAN single point of a reference in our DFT code (1 atoms): 4 s on 8 vCPUs (AMD EPYC)."]}